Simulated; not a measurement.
{"formula": "Ba2HoInSe5", "space_group": "Cmc2_1", "property": "relaxed structure and formation energy", "method": {"name": "r²SCAN+rVV10", "program": "our DFT code", "known_error": "On compounds with a large volume per atom in our tests, it missed measured formation enthalpies by 0.06 eV per atom and volumes by 1.7% on average. Its competing phases and elements may have used any of our builds. Put on one zero, their energies agreed within 0.13 meV per atom in nine of ten, but about one magnetic run in fifty ended in another state."}, "notes": ["A learned potential took the relaxation's first steps, and DFT finished it. No distortion of lower symmetry was looked for, except any that an order of spins or orbitals brings, so the crystal may be unstable against one.", "The hull is built from a list of measured and predicted phases of these elements, in the same method. Most of those were relaxed by a learned potential and then loosely by DFT, which in a few left the potential's cell as it was.", "A label such as Ba1 counts that element's sites, in the structure's order.", "The formation energy is relative to bcc Ba, hcp Ho (taken without spin, though weak 5d moments would lower that metal by about 20 meV per atom in r²SCAN with 4f frozen), fcc In and trigonal Se.", "Our list of phases has no other structure of this formula, so none was compared.", "Ho is calculated as trivalent, with its 4f electrons held in the core, so their moment and levels are left out. Its PAW file is pslibrary's, regenerated with an added f projector that was set by agreement with VASP.", "Holding 4f in the core leaves false steps in formation energy from one lanthanide to the next. The energy above the hull mostly cancels these steps. A frozen 4f shell overstates the lanthanides' contraction. In our r²SCAN tests against measured cells, insulators' volumes were typically 2% too large with Pr or Nd and 1 to 2% too small with Dy to Tm, against 0.5% too large with Y, La or Lu.", "The gap in r²SCAN+rVV10 is typically 20 to 30% too narrow, by our tests."], "structure": {"cell": {"a": 4.256, "b": 18.779, "c": 13.309}, "sites": [["Ba", "4a", 0, 0.1175, 0], ["Ba", "4a", 0, 0.1329, 0.3686], ["Ho", "4a", 0, 0.2109, 0.6643], ["In", "4a", 0, 0.448, 0.2446], ["Se", "4a", 0, 0.0506, 0.6308], ["Se", "4a", 0, 0.2911, 0.0255], ["Se", "4a", 0, 0.3125, 0.3121], ["Se", "4a", 0, 0.356, 0.6815], ["Se", "4a", 0, 0.495, 0.9161]], "relaxed_in": "r²SCAN+rVV10", "before_relaxation": {"source": "a calculated one from the Open Quantum Materials Database", "space_group": "Cmc2_1", "cell": {"a": 4.298, "b": 19.015, "c": 13.456}, "sites": [["Ba", "4a", 0, 0.1177, 0], ["Ba", "4a", 0, 0.1327, 0.3675], ["Ho", "4a", 0, 0.2113, 0.6633], ["In", "4a", 0, 0.4476, 0.2443], ["Se", "4a", 0, 0.051, 0.6298], ["Se", "4a", 0, 0.291, 0.025], ["Se", "4a", 0, 0.3124, 0.3107], ["Se", "4a", 0, 0.3556, 0.6807], ["Se", "4a", 0, 0.495, 0.9157]]}}, "values": {"formation_energy_eV_per_atom": -1.936, "energy_above_hull_meV_per_atom": 0, "band_gap_eV": 1.6, "gap_is_direct": true, "least_direct_gap_eV": 1.6, "density_g_per_cm3": 5.93, "volume_Å3_per_atom": 29.55, "magnetic_order_without_4f_moments": "none", "dimensions_of_bonding": 3, "is_polar": true, "nearest_neighbours_Å": {"In–Se": 2.52, "Ho–Se": 2.73, "Ba–Se": 3.26}, "neighbours": {"Ba1 and Ba2": "8 Se at 3.26 to 3.82 Å", "Ho": "6 Se at 2.73 to 3.04 Å [HoSe₆ octahedron, uneven bonds, angles 84 to 98°]", "In": "4 Se (1 at 2.52, 2 at 2.61 and 1 at 2.70 Å) [InSe₄, with angles of 96, 102, 109 and 121°]", "Se1": "2 In at 2.61 Å (109° apart), 1 Ho at 3.04 Å and 2 Ba at 3.60 and 3.82 Å", "Se2": "2 Ho at 2.82 Å (98° apart) and 3 Ba (1 at 3.28 and 2 at 3.31 Å)", "Se3": "1 In at 2.70 Å, 2 Ho at 2.93 Å and 3 Ba (1 at 3.45 and 2 at 3.54 Å)", "Se4": "1 Ho at 2.73 Å and 4 Ba (2 at 3.26 and 2 at 3.28 Å)", "Se5": "1 In at 2.52 Å and 4 Ba (2 at 3.27 and 2 at 3.33 Å)"}, "shortest_distances_of_other_pairs_Å": {"Ho–In": 3.82}, "lowest_mixture_of_other_formulas": [{"formula": "Ba2In2Se5", "space_group": "Pbca", "share_of_atoms": 0.5, "formation_energy_eV_per_atom": -1.519, "structure_is_from": "the Materials Project"}, {"formula": "BaHo2Se4", "space_group": "Pnma", "share_of_atoms": 0.389, "formation_energy_eV_per_atom": -2.321, "structure_is_by_analogy": true}, {"formula": "BaSe", "space_group": "Fm-3m", "share_of_atoms": 0.111, "formation_energy_eV_per_atom": -2.395, "structure_is_from": "the Materials Project"}], "energy_above_that_mixture_meV_per_atom": -8}, "notes_on_the_results": {"notes": ["Through its 8 Se, Ba1 shares faces with 3 Ba, edges with 3 Ba, 3 Ho and 2 In, and corners with 4 Ba, 3 Ho and 2 In. Through its 8 Se, Ba2 shares faces with 3 Ba and 1 Ho, edges with 3 Ba and 2 Ho, and corners with 4 Ba, 2 Ho and 5 In. Through its 6 Se, Ho shares a face with 1 Ba, edges with 5 Ba, 2 Ho and 2 In, and corners with 5 Ba. Through its 4 Se, In shares edges with 2 Ba and 2 Ho, and corners with 7 Ba and 2 In (In–Se–In 109°).", "No moments survive from a start with parallel spins.", "The band gap is direct, at Γ."]}, "run_times": {"relaxation_and_ground_state": ["The learned potential PET-OMat, first guess at the structure, which DFT may not use (18 atoms): 8 s on 4 vCPUs (AMD EPYC).", "Our DFT code, r²SCAN+rVV10 single point (18 atoms, 20 k-points, spin-polarised): 60 s on 4 vCPUs (AMD EPYC).", "Our DFT code, r²SCAN+rVV10 single point (18 atoms, 80 k-points): 20 s on 16 vCPUs (AMD EPYC).", "Our DFT code, r²SCAN+rVV10 relaxation (18 atoms, 20 k-points, 6 steps): 23 s on 16 vCPUs (AMD EPYC).", "Our DFT code, r²SCAN+rVV10 single point with band energies (18 atoms, 20 k-points, bands at 48 k-points): 30 s on 16 vCPUs (AMD EPYC).", "Our DFT code, r²SCAN+rVV10 single point with band energies (18 atoms, 20 k-points, bands at 4 k-points): 31 s on 4 vCPUs (AMD EPYC).", "Together these used 26 vCPU-minutes."]}}